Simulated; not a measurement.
{"what": "the Si 2p XPS line, atom by atom", "series": ["the Si 2p line in this stack, by the atom's bonds and depth, with typical atoms of the commonest and the most unlike bondings", "the core lines of SiO₂ on Si(001) (model 3) and of stacks of the same bonding, by the stack's biaxial strain", "the core lines of SiO₂ on Si(001) (model 3) and of stacks of the same bonding, by the channel's share of Ge", "the Si 2p line of a film, from that of the Si beside it, by the film", "the Si 2p line of Si in each bonding at an interface, from that of the Si there, by the stack"], "stack": "SiO₂ on Si(001) (model 3)", "model": "The clean cell has 208 atoms and is 10.9 × 10.9 Å in the plane. It repeats 18 Å of Si and 12 Å of amorphous SiO₂, with no vacuum. In the plane the Si has r²SCAN's lattice constant (a = 5.444 Å). The film is one small, fully bonded network of about 2.2 g/cm³, which stands in for the glass. The channel's atoms with one, two and three bonds to O number 2, 5 and 2 at interface 1, and 2, 5 and 0 at interface 2. The cell is one of 48 networks that were annealed by switching bonds under a model of springs, with six H atoms on chosen sorts of site. The learned potential PET-MAD relaxed the lowest, and r²SCAN chose among eight for a low energy, a clean gap, a small field in the channel and a usual density. The cell was aged until 47 anneals and pushes with PET-MAD proposed nothing that r²SCAN put 0.01 eV lower. r²SCAN then relaxed its atoms and its period. A real interface has many local structures, and this is only one. The disorder of so small a cell leaves a built-in field of about 0.5 V/nm in the film, in HSE06, which shifts its levels with depth.", "method": "XPS binding energies by ΔSCF in VASP 6.6.1, with plane waves to 420 eV and PAW potentials, in the screened hybrid HSE06, the meta-GGA r²SCAN and the GGA PBEsol, each self-consistent. A binding energy is the total energy with one core electron taken from one atom, less the ground state's, with the atoms held. The valence electrons relax about the hole. The hole is spherical and has no spin, and the other core electrons are frozen, so there are no multiplets, spin–orbit splittings, satellites or widths. The structures were relaxed beforehand in our DFT code's HSE06. The runs have the one k-point (¼, ¼, ¼). The electron leaves the cell, and the hole's periodic images are removed by this study's own solution of Komsa and Pasquarello's model, with the layers' calculated optical permittivities. That leaves a lone hole at its nearest interface, with the thick layer on each side going on for ever, and with any layer of under 8.5 Å between them as it is. No layer has free carriers. The PAW files are H, O and Si_GW. VASP's warning from BRMIX comes once, as a charged cell's run starts from neutral atoms' densities, and is harmless there. Where mixing didn't settle, a run went on by direct minimisation, and any error from FEXCP is that first try's.", "known_errors": "Against measurements, this study's HSE06 values (r²SCAN's at metals) were off on average by 0.32 eV (28.4%) in 55 shifts of atoms at interfaces or defects (with the right sign in 50 of the 51 of 0.3 eV or more), 0.33 eV (12.1%) in 16 shifts between layers (with the right sign in 16 of the 16 of 0.3 eV or more) and 0.42 eV (42% of a typical shift of 1 eV) in 38 lines counted from another element's or from a metal's Fermi level. Our marks are 25% with nine right signs in ten for each of the first two groups, and 0.5 eV for the third. By those, the first misses. Without GeO₂'s values, whose miss led us to change Ge's PAW file, the first group was 0.29 eV (26.6%) off, and the first misses. 49 more measured values have no calculated one. A measured peak's assignment to a bonding is itself often inferred, and some were measured on another shell, as Ga's and Ge's 3d. Of the shifts in the first two groups, Si's 36 were 0.20 eV (10.8%) off. As a test of the frozen core, HSE06's shifts between gas molecules were set against all-electron ΔSCF in PySCF: Si 2p was, on average over 5 shifts, 0.26 eV (12%) too large. In r²SCAN, a cell of twice the area moved six shifts in three clean stacks by up to 0.04 eV (4% of a shift of 1 eV), and a 4 × 4 mesh of k-points by up to 0.01. A shift between two layers includes this model's interface dipole. Its error can only be judged from the band offsets, which have the functional's own error too. In our DFT code's HSE06 its barrier for holes from Si into amorphous SiO₂, as a mean over its interfaces, is 0.69 eV (15%) under the median of 4 laboratories' measurements.", "conventions": "A shift is positive where the binding energy is higher, and counts from a layer's mean line in the clean stack: Si 2p from that of the Si. A mean line is that of the layer's regular inner atoms, with their mean initial state and the mean screening of up to three of them. A shift's initial-state part is that of the core's Kohn–Sham level in the ground state, and its final-state part is the rest, which comes from how the hole is screened. Each binding energy is calculated as a difference from the same line in a gas, and put on an absolute scale by the measured Si 2p at 107.3 eV in SiH₄ (as given in Ozaki, arXiv:1607.05544, 2016). A shift uses no measured value. The valence edge of Si is its bulk's, at the layer's middle in the clean stack, in each functional's own bands, and a crystal's includes spin–orbit coupling. Its distance from this cell's last filled level is our DFT code's, with r²SCAN's for PBEsol. A measurement from the Fermi level is higher by that level's height over the edge. An IAO charge is an atom's charge in our DFT code's intrinsic atomic orbitals, in HSE06, without the hole. Atoms keep their numbers in the clean stack. A depth counts from the plane that divides two layers, which an interface's own atoms can lie on either side of. Both interfaces are Si(001) under SiO₂.", "mean_lines": [{"line": "Si 2p", "layer": "Si", "inner_atoms": 72, "of_which_a_hole_counts_in_the_mean": 1, "shift_eV": "the zero", "Si 2p binding energy from the valence edge of Si, eV": {"HSE06": 99.15, "r²SCAN": 99.28, "PBEsol": 99.6}, "standard_deviation_of_their_initial_state_shifts_in_PBEsol_eV": 0.08, "slope_of_the_layer's_initial_state_shifts_along_z_in_PBEsol_eV_per_nm": -0.02, "part of the line that is screening by the other layers, in the continuum model, eV": 0.02}, {"line": "Si 2p", "layer": "amorphous SiO₂", "inner_atoms": 17, "of_which_a_hole_counts_in_the_mean": 3, "shift_eV": {"HSE06": 4.18, "r²SCAN": 4.29, "PBEsol": 3.9}, "Si 2p binding energy from the valence edge of Si, eV": {"HSE06": 103.33, "r²SCAN": 103.57, "PBEsol": 103.5}, "standard_deviation_of_their_initial_state_shifts_in_PBEsol_eV": 0.23, "slope_of_the_layer's_initial_state_shifts_along_z_in_PBEsol_eV_per_nm": 0.71, "part of the line that is screening by the other layers, in the continuum model, eV": -0.23}], "atoms_with_a_hole": [{"atom": "Si89", "place": "2.4 Å into the Si from interface 1", "bonds_angstrom": {"O107": 1.638, "Si83": 2.319, "Si104": 2.341, "Si86": 2.341}, "iao_charge": 0.47, "Si 2p shift, eV": {"HSE06": 0.52, "r²SCAN": 0.53, "PBEsol": 0.45}, "parts_of_PBEsol's_shift_eV": {"initial_state": 0.08, "final_state": 0.37}}, {"atom": "Si100", "place": "0.9 Å into the Si from interface 1", "bonds_angstrom": {"H106": 1.488, "Si105": 2.307, "Si92": 2.325, "Si93": 2.361}, "iao_charge": 0.04, "Si 2p shift, eV": {"HSE06": 0.0, "r²SCAN": 0.02, "PBEsol": -0.04}, "parts_of_PBEsol's_shift_eV": {"initial_state": -0.34, "final_state": 0.3}}, {"atom": "Si97", "place": "0.5 Å into the Si from interface 1", "bonds_angstrom": {"O197": 1.616, "O107": 1.618, "O108": 1.627, "Si102": 2.335}, "iao_charge": 1.45, "Si 2p shift, eV": {"HSE06": 2.18, "r²SCAN": 2.26, "PBEsol": 1.99}, "parts_of_PBEsol's_shift_eV": {"initial_state": 0.84, "final_state": 1.15}}, {"atom": "Si103", "place": "0.5 Å into the Si from interface 1", "bonds_angstrom": {"Si96": 2.357, "Si105": 2.368, "Si95": 2.403, "Si125": 2.43}, "iao_charge": -0.19, "Si 2p shift, eV": {"HSE06": 0.11, "r²SCAN": 0.09, "PBEsol": 0.08}, "parts_of_PBEsol's_shift_eV": {"initial_state": -0.03, "final_state": 0.11}}, {"atom": "Si105", "place": "0.6 Å into the amorphous SiO₂ from interface 1", "bonds_angstrom": {"O200": 1.648, "O174": 1.654, "Si100": 2.307, "Si103": 2.368}, "iao_charge": 1.05, "Si 2p shift, eV": {"HSE06": 1.82, "r²SCAN": 1.85, "PBEsol": 1.64}, "parts_of_PBEsol's_shift_eV": {"initial_state": 0.88, "final_state": 0.76}}, {"atom": "Si123", "place": "1.1 Å into the amorphous SiO₂ from interface 1", "bonds_angstrom": {"O188": 1.599, "O203": 1.608, "O171": 1.616, "O152": 1.627}, "iao_charge": 1.83, "Si 2p shift, eV": {"HSE06": 3.57, "r²SCAN": 3.69, "PBEsol": 3.29}, "parts_of_PBEsol's_shift_eV": {"initial_state": 1.44, "final_state": 1.85}}, {"atom": "Si125", "place": "1.4 Å into the amorphous SiO₂ from interface 1", "bonds_angstrom": {"O152": 1.637, "O191": 1.638, "O201": 1.638, "Si103": 2.43}, "iao_charge": 1.49, "Si 2p shift, eV": {"HSE06": 3.12, "r²SCAN": 3.17, "PBEsol": 2.85}, "parts_of_PBEsol's_shift_eV": {"initial_state": 1.66, "final_state": 1.19}}, {"atom": "Si132", "place": "5.8 Å into the amorphous SiO₂ from interface 1", "bonds_angstrom": {"O182": 1.612, "O180": 1.618, "O158": 1.62, "O193": 1.625}, "iao_charge": 1.85, "Si 2p shift, eV": {"HSE06": 4.15, "r²SCAN": 4.26, "PBEsol": 3.87}, "parts_of_PBEsol's_shift_eV": {"initial_state": 1.51, "final_state": 2.36}}, {"atom": "Si121", "place": "6.1 Å into the amorphous SiO₂ from interface 2", "bonds_angstrom": {"O176": 1.594, "O195": 1.598, "O145": 1.611, "O147": 1.613}, "iao_charge": 1.86, "Si 2p shift, eV": {"HSE06": 4.04, "r²SCAN": 4.16, "PBEsol": 3.78}, "parts_of_PBEsol's_shift_eV": {"initial_state": 1.35, "final_state": 2.43}}, {"atom": "Si140", "place": "4.1 Å into the amorphous SiO₂ from interface 2", "bonds_angstrom": {"O159": 1.621, "O163": 1.625, "O170": 1.627, "O143": 1.628}, "iao_charge": 1.86, "Si 2p shift, eV": {"HSE06": 4.41, "r²SCAN": 4.52, "PBEsol": 4.12}, "parts_of_PBEsol's_shift_eV": {"initial_state": 1.81, "final_state": 2.31}}, {"atom": "Si112", "place": "3.6 Å into the amorphous SiO₂ from interface 2", "bonds_angstrom": {"H113": 1.466, "O195": 1.614, "O199": 1.62, "O151": 1.637}, "iao_charge": 1.59, "Si 2p shift, eV": {"HSE06": 3.64, "r²SCAN": 3.75, "PBEsol": 3.4}, "parts_of_PBEsol's_shift_eV": {"initial_state": 1.11, "final_state": 2.29}}, {"atom": "Si1", "place": "0.7 Å into the Si from interface 2", "bonds_angstrom": {"H111": 1.463, "O154": 1.638, "Si9": 2.335, "Si10": 2.348}, "iao_charge": 0.7, "Si 2p shift, eV": {"HSE06": 0.94, "r²SCAN": 0.99, "PBEsol": 0.83}, "parts_of_PBEsol's_shift_eV": {"initial_state": 0.23, "final_state": 0.6}}, {"atom": "Si8", "place": "0.8 Å into the Si from interface 2", "bonds_angstrom": {"O185": 1.663, "Si14": 2.36, "Si11": 2.379, "Si7": 2.413}, "iao_charge": 0.59, "Si 2p shift, eV": {"HSE06": 0.99, "r²SCAN": 1.0, "PBEsol": 0.89}, "parts_of_PBEsol's_shift_eV": {"initial_state": 0.6, "final_state": 0.29}}, {"atom": "Si53", "place": "8.8 Å into the Si from interface 2", "bonds_angstrom": {"Si63": 2.349, "Si45": 2.355, "Si48": 2.357, "Si62": 2.357}, "iao_charge": 0.0, "Si 2p shift, eV": {"HSE06": -0.01, "r²SCAN": -0.01, "PBEsol": -0.01}, "parts_of_PBEsol's_shift_eV": {"initial_state": -0.01, "final_state": 0.0}}], "agreement_of_the_functionals_on_those_shifts": {"margin": 0.1, "all methods": {"on_each_atom's_sign": {"agree": 11, "disagree": 0, "too_close_to_tell": 3}, "on_each_pair's_order": {"agree": 85, "disagree": 0, "too_close_to_tell": 6}}, "r²SCAN against HSE06": {"on_each_atom's_sign": {"agree": 11, "disagree": 0, "too_close_to_tell": 3}, "on_each_pair's_order": {"agree": 85, "disagree": 0, "too_close_to_tell": 6}, "mean_difference": 0.0571, "mean_absolute_difference_as_percent_of_the_mean_size": 2.8, "mean_absolute_difference_in_changes_between_atoms_as_percent_of_their_mean_size": 3.0}, "PBEsol against HSE06": {"on_each_atom's_sign": {"agree": 11, "disagree": 0, "too_close_to_tell": 3}, "on_each_pair's_order": {"agree": 86, "disagree": 0, "too_close_to_tell": 5}, "mean_difference": -0.167, "mean_absolute_difference_as_percent_of_the_mean_size": 7.9, "mean_absolute_difference_in_changes_between_atoms_as_percent_of_their_mean_size": 6.3}}, "PBEsol's initial-state shifts of all the Si atoms, with no hole": [{"layer": "Si", "bonded_to": "two Si, one H and one O", "atoms": 1, "mean_eV": 0.23}, {"layer": "Si", "bonded_to": "three Si and one H", "atoms": 3, "mean_eV": -0.28, "range_eV": [-0.41, -0.08]}, {"layer": "Si", "bonded_to": "three O and one Si", "atoms": 2, "mean_eV": 1.25, "range_eV": [0.84, 1.66]}, {"layer": "Si", "bonded_to": "two O and two Si", "atoms": 10, "mean_eV": 0.96, "range_eV": [0.57, 1.22]}, {"layer": "Si", "bonded_to": "three Si and one O", "atoms": 3, "mean_eV": 0.34, "range_eV": [0.08, 0.6]}, {"layer": "Si", "bonded_to": "four Si", "atoms": 87, "mean_eV": -0.04, "range_eV": [-0.48, 0.2]}, {"layer": "amorphous SiO₂", "bonded_to": "three O and one H", "atoms": 1, "mean_eV": 1.11}, {"layer": "amorphous SiO₂", "bonded_to": "four O", "atoms": 26, "mean_eV": 1.55, "range_eV": [1.06, 1.9]}], "median minutes for one hole on 32 CPUs, with each functional starting from the last one's orbitals": {"PBEsol": 2.4, "r²SCAN": 3.2, "HSE06": 11.0}, "run_times": ["single points of the ground state in VASP, in PBEsol, then r²SCAN, then HSE06 (208 atoms): 1,495 s on 32 vCPUs (AMD EPYC).", "single points with a core hole in VASP, in PBEsol, then r²SCAN, then HSE06, 14 runs (208 atoms): 815 to 1,185 s each on 32 vCPUs (AMD EPYC, Intel Xeon)."]}